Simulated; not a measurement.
{"title": "Hydrogen abstraction by a radical, on α-cristobalite SiO₂(101) with 4.9 single silanols per nm²: first SiH(NMe₂)₃ binds at O–H and loses NMe₂ as HNMe₂; and in this step the radical O takes a hydrogen from the grafted group's central atom", "sort": "hydrogen abstraction by a radical", "process": "Steps of this sort occur in a plasma's half-cycle of atomic layer deposition. These molecules and this surface are one of many combinations that were calculated for comparison, and need not be a working process.", "equation": "O–SiH(NMe₂)₂* + O → O–Si(NMe₂)₂* + OH", "notation": "A star marks what is bound to the surface. The atoms before a grafted atom count the surface's hydrogens that its ligands have taken, and it may be bonded to more. NMe₂ is dimethylamido.", "surface": "α-cristobalite SiO₂(101) with 4.9 single silanols per nm², carrying the product of O–H* + SiH(NMe₂)₃ → O–SiH(NMe₂)₂* + HNMe₂. Its Si atom is bonded to one O of the face's own", "molecules": ["SiH(NMe₂)₃, tris(dimethylamino)silane (3DMAS)", "O, oxygen atom"], "series": [{"series": "on α-cristobalite SiO₂(101) with 4.9 single silanols per nm²: first a precursor of Si binds at O–H and loses NMe₂ as HNMe₂; and in this step the radical O takes a hydrogen from the grafted group's central atom", "what_changes": "the rest of the precursor", "here": "SiH(NMe₂)₃"}, {"series": "on α-cristobalite SiO₂(101) with 4.9 single silanols per nm²: first SiH(NMe₂)₃ binds at O–H and loses NMe₂ as HNMe₂; and in this step the radical R takes a hydrogen from the grafted group's central atom", "what_changes": "the radical R", "here": "O"}], "method": {"slab": "The slab was cut from the bulk crystal, with two sheets of tetrahedra. Its lowest layers are held at the bulk's places, and their cut bonds are capped with H. Its top was annealed with the learned potential PET-MAD-S 1.6, and r²SCAN+rVV10 then chose among several forms. The cell has r²SCAN+rVV10's own lattice constants. For this record DFT relaxed all but the 40 held atoms of the slab's 131 (Si₃₃C₄H₂₈N₂O₆₄), in a periodic cell of 12.86 by 12.86 Å at 99° (1.63 nm²) that is 25 Å high.", "dft": "Plane-wave PAW DFT in our DFT code, with a cutoff of 540 eV (around which the plane waves fade out), the Γ point alone, Gaussian smearing of 0.01 eV and a dipole correction. Each gas is one molecule in a box, at the same cutoff. Structures were converged on r²SCAN+rVV10's own forces, to 0.03 eV/Å unless a doubt says otherwise, by our optimiser, in which a learned potential only chooses the next point. Each energy is then a single point with a search for lower electronic states, magnetic ones included. The values in HSE06-D3(BJ), rev-vdW-DF2, RPBE and ωB97M-V are such single points on r²SCAN+rVV10's structures, and not those methods' own minima or saddles. RPBE has no dispersion term, so can put a state that dispersion binds, as it does a large adsorbed molecule, far too high.", "search": "The radical was set down by rule at the most open site, and the path was sought in DFT from there. A wider search, with a learned potential, gave no path that DFT followed without other bonds changing. Another path, or another reaction altogether, may exist.", "zero_point_terms": "They are harmonic, from the vibrations of 8 atoms at and around the reacting bonds, with all the others held. Each is for r²SCAN+rVV10's own states, and needn't suit a method whose value is between others.", "warnings": "The optimiser's points go through the program's interface for dynamics, which can warn of a trajectory's energy whenever the search jumps to an unrelated structure. A real change of electronic state at a given structure shows against its single point, and is then listed as a doubt."}, "known_errors": ["This sort of step hasn't been checked against measurements. Where 17 of our saddles' energies from the gas were set against experiments, mostly for small molecules on silicon and metals, r²SCAN+rVV10 was off by 0.38 eV on average (70% of their mean size), and too low in 16. On the same structures the error was 0.30 eV (55%) in rev-vdW-DF2, 0.28 eV (51%) in RPBE.", "On our structures, mostly of non-metals, VASP's single points repeated 133 of r²SCAN+rVV10's barriers to 0.008 eV on average (1% of their mean size), and 159 reaction energies to 0.012 eV (1%). A finer k-mesh moved such values by under 0.01 eV on average (under 1%), and by 0.17 eV at most.", "Energies are electronic ones, extrapolated to no smearing, with no zero-point, thermal or entropy terms and no spin–orbit coupling. They hold for this slab and coverage, and the slab's size wasn't varied for this case."], "doubts": ["Some of these results are doubtful; see the notes after them."], "reacting_bonds": {"where_the_product's_search_began": "from a SiH bonded to two N and one O", "bonds_to_form": ["O132–H113"], "bonds_to_break": ["Si112–H113"]}, "outcome": "No path for this step was found, so the barrier is unknown. One search ended thus: “What was to leave only moved into another bond.” The surface after the step is the product that the potential put first, relaxed by DFT. The lowest product found is another.", "values": [{"quantity": "barrier", "definition": "No path was found.", "eV": null}, {"quantity": "reaction energy, with further reactions", "definition": "The energy of the products apart less that of the reactants apart. It's negative where the step releases energy. It isn't that of the equation as written, since other bonds have changed too (in the surface after the step, O98–H101 parted).", "eV": {"r²SCAN+rVV10": -0.89, "HSE06-D3(BJ)": -0.74, "rev-vdW-DF2": -0.76, "RPBE": -0.58, "ωB97M-V": -0.69}, "agreement": "The slab's 4 methods with dispersion agree on the sign, and span 0.20 eV, or 22% of r²SCAN+rVV10's value. RPBE, without dispersion, has the same sign as r²SCAN+rVV10.", "zero_point_term_to_add_eV": {"r²SCAN+rVV10": -0.23}}, {"quantity": "reaction energy to the lowest product found", "definition": "The same equation's energy, to the lowest product of a separate search over sites and conformers, which was built by rule and relaxed by DFT. No path to that product was calculated. This case's series take this value. Its route or site, before it relaxed: from a SiH bonded to two N and one O. In it Si112 is bonded to O104, N124 and N115.", "eV": {"r²SCAN+rVV10": -0.59, "HSE06-D3(BJ)": -0.46, "rev-vdW-DF2": -0.67, "RPBE": -0.67, "ωB97M-V": -0.28}, "agreement": "The slab's 4 methods with dispersion agree on the sign, and span 0.39 eV, or 66% of r²SCAN+rVV10's value. RPBE, without dispersion, has the same sign as r²SCAN+rVV10."}], "states": {"about": "All of these are r²SCAN+rVV10's, unless a key names another method. An atom's number is its place in the cell, and a bonded neighbour is any atom within about 1.3 times the sum of the covalent radii, which at a saddle can be a mere contact. Stiff vibrations are the harmonic ones above 1300 cm⁻¹, of the atoms around the reacting bonds alone. Atoms' moments are Hirshfeld's. A slab's gap and edges are those of the whole thin slab at its k-points, surface states and underside included, so they aren't the material's own. Where a molecule has no bound empty level, its LUMO is a state of its box. The dipole is the whole cell's, and is positive where its positive end is on top.", "in_order": [{"state": "the surface before the step", "is": "a minimum", "lengths_Å": {"Si112–H113": 1.48}, "stiff_vibrations_per_cm": [2228, 2524], "bonded_neighbours_Å": {"Si112": "H113 1.48, O104 1.63, N124 1.69, N115 1.76", "H113": "Si112 1.48"}, "bader_charges_e": {"Si112": 3.16, "H113": -0.71}, "gap_eV": {"r²SCAN+rVV10": 4.43, "HSE06-D3(BJ)": 5.27}, "band_edges_from_the_vacuum_eV": {"r²SCAN+rVV10": {"highest_filled": -5.44, "lowest_empty": -1.01}, "HSE06-D3(BJ)": {"highest_filled": -6.13, "lowest_empty": -0.86}}, "dipole_e_Å": 0.44}, {"state": "the arriving gas", "is": "an atom of O", "bonded_neighbours_Å": {"O132": "none"}, "bader_charges_e": {"O132": 0.0}, "moments_muB": {"molecule": 2.0, "O132": 2.0}}, {"state": "the surface after the step", "is": "a minimum", "bonded_neighbours_Å": {"Si112": "O98 1.64, O104 1.65, N115 1.69, N124 1.74"}, "bader_charges_e": {"Si112": 3.28}, "moments_muB": {"cell": 1.0, "H101": 0.85}, "gap_eV": {"r²SCAN+rVV10": 2.68, "HSE06-D3(BJ)": 4.49}, "band_edges_from_the_vacuum_eV": {"r²SCAN+rVV10": {"highest_filled": -5.34, "lowest_empty": -2.66}, "HSE06-D3(BJ)": {"highest_filled": -6.05, "lowest_empty": -1.56}}, "dipole_e_Å": 0.34, "other_bonds_since_the_reactants": "O98–Si112 formed, and O98–H101 parted"}, {"state": "the leaving gas", "is": "a molecule of HO", "lengths_Å": {"O132–H113": 0.97}, "stiff_vibrations_per_cm": [3717], "bonded_neighbours_Å": {"H113": "O132 0.97", "O132": "H113 0.97"}, "bader_charges_e": {"H113": 0.56, "O132": -0.56}, "moments_muB": {"molecule": 1.0, "O132": 0.96}, "homo_lumo_gap_eV": {"r²SCAN+rVV10": 2.34, "HSE06-D3(BJ)": 4.1}}]}, "structures": {"about": "Positions in Å of the reacting groups and the atoms that hold them, with the vacuum along +z. The slab is periodic in its plane, so two bonded atoms may be printed a cell apart. The minima and saddles are r²SCAN+rVV10's.", "the surface before the step": "O98 1.27 11.54 13.75; O104 4.86 11.60 14.20; Si112 4.42 11.72 15.76; H113 5.31 10.87 16.59; N115 2.79 11.05 15.83; N124 4.52 13.31 16.33", "the surface after the step": "O98 1.75 11.29 13.80; O104 4.46 11.71 14.12; Si112 2.99 11.56 14.84; N115 3.00 10.27 15.94; N124 2.67 13.09 15.59"}, "notes_on_the_results": {"doubts": ["On the surface after the step, a further molecule has come loose.", "By the surface after the step, O98–H101 parted too. The equation doesn't show that, and the energies include it."]}, "run_times": ["search for the lowest product with the learned potential PET-MAD and D3(BJ), 2 runs (132 to 141 atoms): 703 to 1,031 s each on 16 vCPUs (AMD EPYC).", "first guesses at the step's saddles with the learned potential PET-MAD and D3(BJ) (141 atoms): 872 s on 16 vCPUs (Intel Xeon).", "relaxations with a learned potential, and not DFT (131 atoms): 68 s on one shared H100.", "checks of the proposed structures with the learned potential PET-MAD and D3(BJ) (141 atoms): 73 s on 8 vCPUs (AMD EPYC).", "r²SCAN+rVV10 relaxation in our DFT code, with the learned potential PET-MAD choosing the steps, 10 runs (112 to 131 atoms): 32 to 569 s each on 16 vCPUs (AMD EPYC).", "r²SCAN+rVV10 single point in our DFT code, with a search for lower electronic states, 10 runs (112 to 131 atoms): 43 to 136 s each on 16 vCPUs (AMD EPYC, Intel Xeon).", "r²SCAN+rVV10 relaxation of a molecule in our DFT code, with the learned potential PET-MAD choosing the steps, 3 runs (1 to 29 atoms): 26 to 43 s each on 8 vCPUs (AMD EPYC).", "r²SCAN+rVV10 single point of a molecule in our DFT code, with a search for lower electronic states, 3 runs (1 to 29 atoms): 19 to 45 s each on 8 vCPUs (AMD EPYC).", "r²SCAN+rVV10 search for saddles and their ends in our DFT code, with the learned potential PET-MAD choosing the steps (132 atoms): 3,396 s on 16 vCPUs (AMD EPYC).", "rev-vdW-DF2 single point in our DFT code, with a search for lower electronic states, 3 runs (130 to 131 atoms): 39 to 133 s each on 16 vCPUs (AMD EPYC).", "RPBE single point in our DFT code, with a search for lower electronic states, 3 runs (130 to 131 atoms): 29 to 97 s each on 16 vCPUs (AMD EPYC).", "HSE06-D3(BJ) single point in our DFT code, with a search for lower electronic states, 3 runs (130 to 131 atoms): 14 to 26 s each on one H200.", "ωB97M-V single point in our DFT code, with a search for lower electronic states, 3 runs (130 to 131 atoms): 24 to 28 s each on one H200.", "rev-vdW-DF2 single point of a molecule in our DFT code, with a search for lower electronic states, 2 runs (1 to 2 atoms): 17 to 21 s each on 8 vCPUs (AMD EPYC).", "RPBE single point of a molecule in our DFT code, with a search for lower electronic states, 2 runs (1 to 2 atoms): 10 s each on 8 vCPUs (AMD EPYC).", "HSE06-D3(BJ) single point of a molecule in our DFT code, with a search for lower electronic states, 2 runs (1 to 2 atoms): 10 to 11 s each on 8 vCPUs (AMD EPYC).", "ωB97M-V single point of a molecule in our DFT code, with a search for lower electronic states, 2 runs (1 to 2 atoms): 20 to 33 s each on 8 vCPUs (AMD EPYC).", "r²SCAN+rVV10 force constants by finite differences in our DFT code, 2 runs (130 to 131 atoms): 585 to 941 s each on 16 vCPUs (Intel Xeon).", "r²SCAN+rVV10 force constants by finite differences in our DFT code, 2 runs (1 to 2 atoms): 32 to 69 s each on 8 vCPUs (AMD EPYC).", "search for the step's paths with the learned potential PET-MAD and D3(BJ) (132 atoms): 1,556 s on 16 vCPUs (Intel Xeon)."]}